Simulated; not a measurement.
{"formula": "Ni4Zn", "space_group": "I4/m", "property": "orbital make-up of the electronic states", "method": {"name": "r²SCAN, with Löwdin's projections of the states", "program": "our DFT code", "known_error": "In our tests on 61 crystals, our DFT code and VASP agreed within 0.05 eV on a centre and 1 point on a share nine times in ten, but another choice of orbitals often changes a share by 10 to 60% of itself, and typically moves a centre by 0.1 eV, or by 0.3 for an early metal's d and 0.7 for a metal's p."}, "notes": ["Our DFT code projects the states on free atoms' orbitals, made orthogonal by Löwdin's method, and our own script averages over energy, so counts and shares are approximate.", "A shell's centre is the mean energy of the middle 80% of its filled states, over all its element's atoms, and its marks are the means around their 10% and 90% points. Its count includes its share of the bonds, so a formally empty shell has one too.", "In our tests against measurement (in arXiv:1505.05245 and arXiv:2007.11150), r²SCAN put the d states of Zn and Cd 1.6 to 3.2 eV too high.", "Energies are from the Fermi level, and states are counted down to −12 eV, or −17 for Zn 3d. A shell may have gaps between its marks, so its centre is a mean and needn't be a level. Weight in a distant band can pull a mark far out, and the centre too.", "Densities of states are of both spins, and are converged to about 5%, except beside narrow peaks and in dips. Those at the Fermi level are averaged over about 0.1 eV, so beside a steep edge they take in its tail.", "The rest of the states lies in shells that aren't named, such as most elements' outer s, or in no orbital, as between the atoms. Most metals' empty p shells aren't projected on, so their neighbours' counts and shares take in part of that weight.", "The remaining notes are on the crystal's structure and ground state.", "r²SCAN can give a metal moments that are too large, or that the real one lacks, and can choose the wrong order."], "values": {"filled_shells": {"Ni 3d": {"electrons_per_atom": 8.9, "centre_eV": -2.1, "lower_mark_eV": -3.9, "upper_mark_eV": -0.7}, "Zn 3d": {"electrons_per_atom": 10.0, "centre_eV": -7.43, "lower_mark_eV": -7.6, "upper_mark_eV": -6.7}}, "states_at_the_fermi_level_per_eV_per_atom": 0.8, "mean_states_per_eV_per_atom_in_ranges_from_the_fermi_level": {"−1.5 to 0 eV": 1.78, "−0.3 to 0 eV": 0.84, "0 to 0.3 eV": 0.99, "0 to 1.5 eV": 0.53}, "shares_at_the_fermi_level_percent": {"Ni 3d": 88, "the rest": 12}, "states_at_the_fermi_level_per_eV_per_atom_of_its_element": {"Ni 3d": 0.88, "Zn 3d": 0.014}}, "structure": {"cell": {"a": 5.567, "c": 3.522}, "sites": [["Ni", "8h", 0.1964, 0.4008, 0], ["Zn", "2a", 0, 0, 0]], "relaxed_in": "r²SCAN", "starting_structure": "a calculated one from the Alexandria database"}, "ground_state": {"method": "r²SCAN", "program": "our DFT code", "energy_above_hull_meV_per_atom": 19, "magnetic_order": "ferromagnetic"}, "notes_on_the_results": {"notes": ["Within 1.5 eV of the Fermi level the density of states, per eV and atom and averaged over about 0.1 eV, is highest (2.91) at −0.95 eV. Within 1.5 eV of the Fermi level it is lowest (0.30) at the upper end of that range."]}, "run_times": {"this_property": ["Our DFT code, r²SCAN single point with density of states (5 atoms, 12×12×12 k-mesh, 22×22×22 k-mesh for the density of states, spin-polarised): 48 s on 16 vCPUs (AMD EPYC)."]}}